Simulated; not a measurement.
{"formula": "PbMgNiF6", "space_group": "P-31c", "property": "refractive index and optical absorption", "method": {"name": "r²SCAN+U by independent particles, moved to HSE06's gap, without excitons, local fields, phonons or spin–orbit coupling", "program": "dft", "known_error": "We have no test on magnets, and in our tests on 54 other crystals with direct gaps over 1.2 eV, it missed the refractive index measured below the gap by 3% on average."}, "notes": ["In a magnet one shift for all transitions is crude, and those within an ion's own shell, which colour many such crystals, are missing. If p, d or f levels of Pb form a band edge, spin–orbit coupling mixes them, which can brighten a weak or forbidden transition, though not one that parity forbids, and can shrink the spread between polarisations.", "Spin–orbit coupling, which is left out, narrows the band gap by an estimated 0.35 eV, and may move the onsets by as much.", "The onsets share the error of HSE06's gap. In our tests on 44 magnetic insulators of 3d metals, HSE06 missed the measured gap, mostly an edge of absorption, by 0.7 eV on average, and was usually too wide.", "Coordinates of k are in the reciprocal axes of the conventional cell.", "The remaining notes are on the crystal's structure and ground state.", "In our tests on five chlorides and bromides, the gap in r²SCAN with a U was up to 1.5 eV too narrow. We have tested no fluoride, whose gap may be several eV too narrow.", "With spin–orbit coupling a gap in r²SCAN+U is usually too narrow, so it needn't be nearer the real one than the gap without.", "r²SCAN+U can choose the wrong magnetic order, or give one to a crystal that really has none."], "caution": "The crystal's structure or ground state is in some doubt; see the notes after the results.", "structure": {"cell": {"a": 5.27, "c": 10.515}, "sites": [["Pb", "2b", 0, 0, 0], ["Mg", "2c", "1/3", "2/3", 0.25], ["Ni", "2d", "2/3", "1/3", 0.25], ["F", "12i", 0.0031, 0.3702, 0.1458]], "relaxed_in": "r²SCAN+U (U = 2.4 eV on Ni)", "starting_structure": "a calculated one from the Alexandria database"}, "values": {"refractive_index_at_long_wavelengths": 1.57, "electronic_permittivity": 2.48, "refractive_index_at_589_nm": 1.59, "refractive_index_at_589_nm_by_polarisation": {"across c": 1.59, "along c": 1.6}, "birefringence_at_long_wavelengths": 0.006, "birefringence_at_589_nm": 0.006, "abbe_number": 50, "onset_of_direct_absorption_at_1_per_μm_eV": 6.09, "onset_above_band_gap_eV": 0.1, "onset_of_direct_absorption_at_10_per_μm_eV": 6.83, "direct_absorption_at_589_nm_per_μm": 0, "efficiency_of_an_ideal_solar_cell_0.5_μm_thick_by_direct_absorption_percent": 0.0}, "ground_state": {"method": "r²SCAN+U", "program": "dft", "energy_above_hull_meV_per_atom": 22, "magnetic_order": "antiferromagnetic", "kind_of_order_is_decided_in_this_method": false}, "notes_on_the_results": {"notes": ["Every transition is moved up by 1.11 eV, which makes the least direct gap 6.01 eV, as in HSE06. The band gap in HSE06 is 5.99 eV, and without phonons nothing is absorbed between the two.", "The transition across r²SCAN+U's least direct gap, at a point near k = (0.33, 0.33, 0.24), is forbidden or nearly so: its Kane energy 2|p|²/m is under 0.01 eV. The first transition at that point whose mean Kane energy is 1 eV or more lies 0.96 eV higher.", "Some polarisation reaches 1 per μm at 6.08 eV, and at 6.19 eV all of them do, a spread of 0.12 eV. By axis, it is first reached at 6.08 eV across c and 6.19 eV along c.", "Up to 13 eV, the mean ε₂, smoothed by 0.1 eV, has peaks of 0.43 at 6.4 eV and 3.1 at 8.6 eV.", "The remaining notes are on the crystal's structure and ground state.", "The magnetic order is undecided, since the lowest states are too close to rank with confidence.", "The gap depends on the order: in r²SCAN+U and on the same k-points, another state, with a net moment of 2.0 μB per formula unit, has a gap that is 0.18 eV narrower."]}, "run_times": {"this_property": ["HSE06 single point with band energies (18 atoms, 32 k-points, bands at 3 k-points, spin-polarised): 98 s on 16 vCPUs (Intel Xeon).", "r²SCAN+U single point with independent-particle optics (18 atoms, 196 k-points, 149 bands, k·p interpolation between the k-points, spin-polarised): 71 s on 16 vCPUs (AMD EPYC).", "r²SCAN+U single point with independent-particle optics (18 atoms, 196 k-points, 1 k-point for the optics, 45 empty bands, spin-polarised): 47 s on 16 vCPUs (Intel Xeon).", "Together these used 58 vCPU-minutes."]}}